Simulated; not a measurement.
{"formula": "AcNiReO6", "space_group": "P312", "property": "Bader charges", "method": {"name": "r²SCAN+U (U = 2.4 eV on Ni), with Bader's analysis of the density", "program": "our DFT code", "known_error": "In our tests on over 100 crystals, our DFT code's and VASP's mean charges of an element differed by 0.01 e in the median, and by about 0.3 e at most, in perchlorates, where our DFT code's match a calculation with all the electrons."}, "notes": ["A Bader charge is not an oxidation state: in a salt it's usually smaller, and in an alloy it also counts how the atoms share the space.", "Our own script averages the atoms' charges, and gives any maximum of the density on a bond between two like atoms of a non-metal or metalloid to those atoms.", "The values leave out spin–orbit coupling.", "The remaining notes are on the crystal's structure and ground state.", "In our tests on oxides of divalent Mn or Ni, the gap in r²SCAN with a U was mostly too narrow, by up to 1.8 eV.", "r²SCAN+U can choose the wrong magnetic order, or give one to a crystal that really has none."], "caution": "The crystal's structure or ground state is in some doubt; see the notes after the results.", "values": {"mean_charges_e": {"Ni": 1.37, "Ac": 2.44, "Re": 3.13, "O": -1.15}, "mean_basin_volumes_Å3": {"Ni": 8.7, "Ac": 22.6, "Re": 8.6, "O": 14.1}}, "structure": {"cell": {"a": 5.235, "c": 5.256}, "sites": [["Ni", "1a", 0, 0, 0], ["Ac", "1d", "1/3", "2/3", 0.5], ["Re", "1e", "2/3", "1/3", 0], ["O", "6l", 0.3575, 0.0588, 0.7951]], "relaxed_in": "r²SCAN+U (U = 2.4 eV on Ni)", "starting_structure": "a calculated one from the Alexandria database"}, "ground_state": {"method": "r²SCAN+U", "program": "our DFT code", "energy_above_hull_meV_per_atom": 40, "magnetic_order": "ferromagnetic", "kind_of_order_is_decided_in_this_method": false}, "notes_on_the_results": {"notes": ["The remaining notes are on the crystal's structure and ground state.", "The magnetic order is undecided, since the lowest states are too close to rank with confidence.", "The gap depends on the order: in r²SCAN+U and on the same k-points, another state, with opposed spins and no net moment, has a gap that is 0.08 eV wider."]}, "run_times": {"this_property": ["Our DFT code, r²SCAN+U single point with Bader charges (9 atoms, 384 k-points, spin-polarised): 1.9 min on 4 vCPUs (Intel Xeon)."]}}